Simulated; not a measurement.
{"title": "CH₃* → CH₃(g), at a surface N adatom on otherwise H-covered GaN(0001)-2×2 with N adatoms", "sort": "desorption of a radical", "process": "epitaxy on GaN from the vapour, or its doping, pretreatment or contamination", "equation": "CH₃* → CH₃(g)", "surface": "H-covered GaN(0001)-2×2 with N adatoms: the face that ends in Ga, with one adatom over a hollow and one rest atom in each 2×2 unit. Each dangling bond bears H, except at the reacting site. The site is an adatom and the nearest rest atom (N and Ga), of which the first bears CH₃ and the second H. The step takes place at the first of those two atoms. In the equation, * marks a group on the surface.", "series": [{"series": "desorption of a radical, as the face changes (reaction: CH₃* → CH₃(g); crystal: GaN; cover of the other sites: H; other atom's group: H)", "what_changes": "the face", "here": "(0001)-2×2 with N adatoms, at a surface N adatom"}, {"series": "desorption of a radical, as the reaction changes (crystal: GaN; face: (0001)-2×2 with N adatoms; cover of the other sites: H; other atom's group: H)", "what_changes": "the reaction", "here": "CH₃* → CH₃(g), at a surface N adatom"}, {"series": "desorption of a radical, as the crystal changes (reaction: CH₃* → CH₃(g); face: (0001)-2×2 with N adatoms; cover of the other sites: H; other atom's group: H; at a surface N adatom)", "what_changes": "the crystal", "here": "GaN"}], "method": {"slab": "The slab has 8 atomic layers, and was built at the bulk's r²SCAN+rVV10 lattice constants. Its lowest two layers are held, as is the underside's ending of H on three dangling bonds in four and BF₃ on the fourth. The top's reconstruction and cover were chosen, and weren't tested against others. For this record DFT relaxed all but the 45 held atoms of the slab's 129 (Ga₄₈B₃CH₁₇N₅₁F₉), in a periodic cell of 11.01 by 11.01 Å at 120° (1.05 nm²) that is 27.5 Å high.", "dft": "Plane-wave PAW DFT in our DFT code, with a cutoff of 570 eV (around which the plane waves fade out), a 2×2 mesh of k-points shifted from Γ by 0.5 and 0.5 of a step, Gaussian smearing of 0.02 eV and a dipole correction. Each gas is one molecule in a box, at the same cutoff. Structures were converged on r²SCAN+rVV10's own forces, to 0.03 eV/Å unless a doubt says otherwise, by our optimiser, in which a learned potential only chooses the next point. Each energy is then a single point with a search for lower electronic states, magnetic ones included. The values in HSE06-D3(BJ), rev-vdW-DF2, RPBE and ωB97M-V are such single points on r²SCAN+rVV10's structures, and not those methods' own minima or saddles. RPBE has no dispersion term, so can put a state that dispersion binds, as it does a large adsorbed molecule, far too high.", "search": "Where a state's sites or forms were searched, that was done with the potential PET-MAD (PET-MAD-S 1.6, learned from r²SCAN without spin), with D3(BJ) added. DFT relaxed the lowest few, and its lowest is given, passing over any that were seen to have split or swapped atoms. A lower form may exist."}, "known_errors": ["Too few measurements were found to check this sort of step. Against the measured barrier to methyl's desorption from GaAs(001), whose face and coverage needn't be ours, r²SCAN+rVV10 was 0.37 eV too low (19% of its size). On the same structures the error was 0.26 eV (13%) in HSE06-D3(BJ), 0.36 eV (18%) in rev-vdW-DF2, 0.74 eV (38%) in RPBE.", "On our structures, mostly of non-metals, VASP's single points repeated 133 of r²SCAN+rVV10's barriers to 0.008 eV on average (1% of their mean size), and 159 reaction energies to 0.012 eV (1%). A finer k-mesh moved such values by under 0.01 eV on average (under 1%), and by 0.17 eV at most.", "Energies are electronic ones, extrapolated to no smearing, with no zero-point, thermal or entropy terms and no spin–orbit coupling. They hold for this slab and coverage, and the slab's size wasn't varied for this case."], "values": [{"quantity": "desorption energy", "definition": "The energy that it takes to break the N–C bond and carry the radical to the gas, with the surface relaxed before and after. No path between the two was calculated.", "eV": {"r²SCAN+rVV10": 3.75, "HSE06-D3(BJ)": 4.09, "rev-vdW-DF2": 4.01, "RPBE": 3.55, "ωB97M-V": 4.18}, "agreement": "The slab's 4 methods with dispersion agree on the sign, and span 0.43 eV, or 11% of r²SCAN+rVV10's value. RPBE, without dispersion, has the same sign as r²SCAN+rVV10."}], "states": {"about": "All of these are r²SCAN+rVV10's, unless a key names another method. An atom's number is its place in the cell, and a bonded neighbour is any atom within about 1.3 times the sum of the covalent radii, which at a saddle can be a mere contact. Atoms' moments are Hirshfeld's. A slab's gap and edges are those of the whole thin slab at its k-points, surface states and underside included, so they aren't the material's own. Those points omit Γ, so they can overstate even the slab's gap, and serve only to compare states. Where a molecule has no bound empty level, its LUMO is a state of its box. The dipole is the whole cell's, and is positive where its positive end is on top.", "each": [{"state": "the surface before", "formula": "Ga₄₈B₃CH₁₇N₅₁F₉", "forms_relaxed_by_dft": 2, "bonded_neighbours_Å": {"N119": "C126 1.46, Ga10 2.08, Ga7 2.08, Ga6 2.08", "C126": "H128 1.10, H127 1.10, H129 1.10, N119 1.46"}, "bader_charges_e": {"N119": -1.34, "C126": 0.39}, "gap_eV": {"r²SCAN+rVV10": 2.73, "HSE06-D3(BJ)": 3.58}, "band_edges_from_the_vacuum_eV": {"r²SCAN+rVV10": {"highest_filled": -5.55, "lowest_empty": -2.82}, "HSE06-D3(BJ)": {"highest_filled": -6.04, "lowest_empty": -2.46}}, "dipole_e_Å": 1.57, "positions_Å": "Ga6 3.59 3.32 16.45; Ga7 1.09 4.77 16.45; Ga10 3.58 6.21 16.45; N119 2.75 4.77 17.69; C126 2.75 4.77 19.16; H127 3.77 4.77 19.56; H128 2.24 5.65 19.56; H129 2.24 3.88 19.56"}, {"state": "the surface after", "formula": "Ga₄₈B₃N₅₁H₁₄F₉", "forms_relaxed_by_dft": 2, "bonded_neighbours_Å": {"N119": "Ga10 2.05, Ga7 2.05, Ga6 2.05"}, "bader_charges_e": {"N119": -1.1}, "moments_muB": {"cell": 1.0, "N119": 0.8}, "gap_eV": {"r²SCAN+rVV10": 2.03, "HSE06-D3(BJ)": 2.95}, "band_edges_from_the_vacuum_eV": {"r²SCAN+rVV10": {"highest_filled": -5.85, "lowest_empty": -3.83}, "HSE06-D3(BJ)": {"highest_filled": -6.3, "lowest_empty": -3.35}}, "dipole_e_Å": 1.39, "positions_Å": "Ga6 3.60 3.30 16.45; Ga7 1.06 4.77 16.45; Ga10 3.60 6.23 16.45; N119 2.75 4.77 17.61"}, {"state": "CH₃ in the gas", "formula": "CH₃", "bonded_neighbours_Å": {"C1": "H2 1.08, H4 1.08, H3 1.08"}, "bader_charges_e": {"C1": -0.1}, "moments_muB": {"molecule": 1.0, "C1": 0.82}, "homo_lumo_gap_eV": {"r²SCAN+rVV10": 3.84, "HSE06-D3(BJ)": 4.4}}]}, "run_times": ["relaxations with the learned potential PET-MAD and D3(BJ), 2 runs (125 to 129 atoms): 39 to 78 s each on 8 vCPUs (Intel Xeon).", "r²SCAN+rVV10 relaxation in our DFT code, with the learned potential PET-MAD choosing the steps, 4 runs (125 to 129 atoms): 104 to 479 s each on 16 vCPUs (AMD EPYC).", "r²SCAN+rVV10 single point in our DFT code, with a search for lower electronic states, 4 runs (125 to 129 atoms): 175 to 278 s each on 16 vCPUs (AMD EPYC, Intel Xeon).", "rev-vdW-DF2 single point in our DFT code, with a search for lower electronic states, 2 runs (125 to 129 atoms): 174 to 216 s each on 16 vCPUs (AMD EPYC).", "RPBE single point in our DFT code, with a search for lower electronic states, 2 runs (125 to 129 atoms): 130 to 194 s each on 16 vCPUs (AMD EPYC).", "HSE06-D3(BJ) single point in our DFT code, with a search for lower electronic states, 2 runs (125 to 129 atoms): 25 to 31 s each on one H200.", "ωB97M-V single point in our DFT code, with a search for lower electronic states, 2 runs (125 to 129 atoms): 63 to 65 s each on one H200.", "r²SCAN+rVV10 relaxation of a molecule in our DFT code, with the learned potential PET-MAD choosing the steps (4 atoms): 54 s on 8 vCPUs (AMD EPYC).", "r²SCAN+rVV10 single point of a molecule in our DFT code, with a search for lower electronic states (4 atoms): 43 s on 8 vCPUs (AMD EPYC).", "rev-vdW-DF2 single point of a molecule in our DFT code, with a search for lower electronic states (4 atoms): 28 s on 8 vCPUs (AMD EPYC).", "RPBE single point of a molecule in our DFT code, with a search for lower electronic states (4 atoms): 18 s on 8 vCPUs (AMD EPYC).", "HSE06-D3(BJ) single point of a molecule in our DFT code, with a search for lower electronic states (4 atoms): 21 s on 8 vCPUs (AMD EPYC).", "ωB97M-V single point of a molecule in our DFT code, with a search for lower electronic states (4 atoms): 45 s on 8 vCPUs (AMD EPYC)."]}